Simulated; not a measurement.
{"formula": "Mg14FeVO16", "space_group": "Pmmm", "property": "magnetic ground state among collinear orders", "method": {"name": "r²SCAN+U (U = 2.5 eV on Fe and 1 eV on V)", "program": "dft", "known_error": "On oxides and halides with a U in our tests, it told rightly whether a magnet has a net moment or is an antiferromagnet in 158 of 184, missed measured ordered moments by 0.3 μB on average, and gave an order to 10 of 11 that really have none. Its competing phases and elements may have used any of our builds. Put on one zero, their energies agreed within 0.13 meV per atom in nine of ten, but about one magnetic run in fifty ended in another state."}, "notes": ["The moments are spins alone, and a site's is that within a sphere whose radius is about 0.4 of its atom's shortest bond.", "A label such as O6 counts that element's sites, in the structure's order.", "In our tests on oxides, the gap in r²SCAN with a U missed measured ones by 0.5 eV on average, and was about as often too wide as too narrow."], "caution": "Some of these results are doubtful; see the notes after them.", "values": {"magnetic_order": "antiferromagnetic", "kind_of_order_is_decided_in_this_method": true, "net_moment_μB_per_formula_unit": 0.0, "site_moments_μB": {"Fe": [3.4, -3.4], "V": [2.18, -2.18], "O6": [0.04, -0.04], "O7": [0.03, -0.03]}, "list_of_orders": [{"order": "the ground state's order (spins opposed in all of the Fe–V pairs at 4.22 Å, all of the Fe–Fe pairs at 4.23 Å, all of the V–V pairs at 4.23 Å and none of the Fe–Fe pairs at 8.46 Å)", "energy_meV_per_magnetic_atom": -45}, {"order": "spins opposed in all of the Fe–V pairs at 4.22 Å, all of the Fe–Fe pairs at 4.23 Å, all of the V–V pairs at 4.23 Å and all of the Fe–Fe pairs at 8.46 Å", "energy_meV_per_magnetic_atom": -45}, {"order": "spins opposed in half of the Fe–V pairs at 4.22 Å, all of the Fe–Fe pairs at 4.23 Å, all of the V–V pairs at 4.23 Å and none of the Fe–Fe pairs at 8.46 Å", "energy_meV_per_magnetic_atom": -40}, {"order": "Fe opposed to V (spins opposed in all of the Fe–V pairs at 4.22 Å, none of the Fe–Fe pairs at 4.23 Å, none of the V–V pairs at 4.23 Å and none of the Fe–Fe pairs at 8.46 Å)", "energy_meV_per_magnetic_atom": -12.3}, {"order": "parallel spins", "energy_meV_per_magnetic_atom": 0}]}, "structure": {"cell": {"a": 4.234, "b": 8.413, "c": 8.465}, "sites": [["Mg", "1a", 0, 0, 0], ["Mg", "1e", 0, 0.5, 0], ["Mg", "2o", 0.5, 0.2495, 0], ["Mg", "2p", 0.5, 0.249, 0.5], ["Mg", "2s", 0.5, 0, 0.2504], ["Mg", "2t", 0.5, 0.5, 0.249], ["Mg", "4u", 0, 0.2491, 0.248], ["Fe", "1c", 0, 0, 0.5], ["V", "1g", 0, 0.5, 0.5], ["O", "1b", 0.5, 0, 0], ["O", "1d", 0.5, 0, 0.5], ["O", "1f", 0.5, 0.5, 0], ["O", "1h", 0.5, 0.5, 0.5], ["O", "2m", 0, 0.251, 0], ["O", "2n", 0, 0.2468, 0.5], ["O", "2q", 0, 0, 0.242], ["O", "2r", 0, 0.5, 0.2457], ["O", "4v", 0.5, 0.2504, 0.251]], "relaxed_in": "r²SCAN+U (U = 2.5 eV on Fe and 1 eV on V)", "starting_structure": "a calculated one from the Materials Project"}, "ground_state": {"method": "r²SCAN+U", "program": "dft", "energy_above_hull_meV_per_atom": 31}, "notes_on_the_results": {"notes": ["By their coarse meshes of k-points, the list's energies can be several meV off.", "The lowest calculated mixture of competing phases rests on the fitted energy of Fe, with which that metal's compounds are usually off by 0.1 eV for each of its atoms, and seldom by over 0.3. Alloys and other metal-rich compounds of Fe are left out in r²SCAN+U, and one of them might lower the mixture.", "Spins are opposed in all of the Fe–V pairs at 4.21 Å and in all of the Fe–Fe pairs at 4.23 Å. The spins form alternating (120) layers, 3.0 Å apart. The pairs that O bridges at over 140° are Fe–O–V at 4.21 Å (180°), all opposed; Fe–O–Fe at 4.23 Å (180°), all opposed; and V–O–V at 4.23 Å (180°), all opposed.", "This is the lowest state found from 15 collinear starts. The list's distances and energies, per Fe or V atom, are from rougher runs with fewer k-points, on the structure relaxed from parallel spins. With the two compared states relaxed and with the full k-points, this state lies 48 meV per Fe or V atom below parallel spins. The list leaves out further states, from −40 up.", "The electrons with a U may settle in several states, and this is the lowest that a search found in this cell. A run that starts from free atoms' orbitals, with high parallel spins, ends instead in a metal. That lies 21 meV per atom above the lowest state that a search of the orbitals finds, with both on a starting guess that a learned potential had relaxed and DFT hadn't."]}}